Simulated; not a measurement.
{"formula": "SrAl2O4", "space_group": "P6_3", "property": "orbital make-up of the electronic states", "method": {"name": "r²SCAN, with Löwdin's projections of the states", "program": "our DFT code", "known_error": "In our tests on 61 crystals, our DFT code and VASP agreed within 0.05 eV on a centre and 1 point on a share nine times in ten, but another choice of orbitals often changes a share by 10 to 60% of itself, and typically moves a centre by 0.1 eV, or by 0.3 for an early metal's d and 0.7 for a metal's p."}, "notes": ["Our DFT code projects the states on free atoms' orbitals, made orthogonal by Löwdin's method, and our own script averages over energy, so counts and shares are approximate.", "A shell's centre is the mean energy of the middle 80% of its filled states, over all its element's atoms, and its marks are the means around their 10% and 90% points. Its count includes its share of the bonds, so a formally empty shell has one too.", "What a shell has below the lowest energy that is counted, as in the 2s bands of N, O and F, is left out, so its count can be short.", "Energies are from the valence-band top, and states are counted down to −12 eV. A shell may have gaps between its marks, so its centre is a mean and needn't be a level. Weight in a distant band can pull a mark far out, and the centre too.", "The shares of the highest filled and the lowest empty state are means over any states that are degenerate with them. Those within 0.3 eV can differ, since a flatter band nearby can outweigh that state.", "The empty d shell of Sr is projected on for the shares, and not for the counts.", "The d shell of Sr is wide enough to take in part of the neighbours' states, so its weight in the filled states can be too high.", "The remaining notes are on the crystal's structure and ground state.", "A real form can lie above another if it is made at high pressure or temperature. DFT can also misrank two forms, as r²SCAN puts rutile above anatase, and hcp Co above bcc.", "The gap in r²SCAN is typically 20 to 30% too narrow, by our tests."], "caution": "Some of these results are doubtful; see the notes after them.", "structure": {"cell": {"a": 8.903, "c": 8.402}, "sites": [["Sr", "2a", 0, 0, 0], ["Sr", "2b", "1/3", "2/3", 0.0166], ["Sr", "2b", "1/3", "2/3", 0.4787], ["Al", "6c", 0.016, 0.3392, 0.3125], ["Al", "6c", 0.02, 0.3364, 0.7049], ["O", "6c", 0.0937, 0.5515, 0.2401], ["O", "6c", 0.0945, 0.3676, 0.5083], ["O", "6c", 0.1112, 0.2309, 0.2207], ["O", "6c", 0.2083, 0.4183, 0.8214]], "relaxed_in": "r²SCAN", "starting_structure": "a calculated one from the Materials Project"}, "values": {"filled_shells": {"Al 3p": {"electrons_per_atom": 0.7, "centre_eV": -2.8, "lower_mark_eV": -4.1, "upper_mark_eV": -1.4}, "O 2p": {"electrons_per_atom": 5.3, "centre_eV": -1.8, "lower_mark_eV": -4.0, "upper_mark_eV": -0.4}}, "shares_within_0.3_eV_of_the_valence_band_top_percent": {"O 2p": 96, "Sr 4d": 2, "Al 3p": 1, "the rest": 2}, "shares_within_0.3_eV_of_the_conduction_band_bottom_percent": {"Al 3p": 3, "Sr 4d": 3, "O 2p": 3, "the rest": 90}, "shares_of_the_highest_filled_state_percent": {"O 2p": 97, "Sr 4d": 1, "the rest": 1}, "shares_of_the_lowest_empty_state_percent": {"Sr 4d": 3, "Al 3p": 2, "O 2p": 1, "the rest": 94}}, "ground_state": {"method": "r²SCAN", "program": "our DFT code", "energy_above_hull_meV_per_atom": 7, "magnetic_order": "none"}, "notes_on_the_results": {"notes": ["The rest of the states lies in shells that aren't named, such as most elements' outer s, or in no orbital, as between the atoms. At the conduction-band bottom it is so large that the named shells are a poor description. Most metals' empty p shells aren't projected on, so their neighbours' counts and shares take in part of that weight.", "The remaining notes are on the crystal's structure and ground state.", "The crystal lies 7 meV per atom above another structure of this formula, a measured one (COD 2002284) in space group P2_1."]}, "run_times": {"this_property": ["Our DFT code, r²SCAN single point with density of states, 2 runs (42 atoms, 48 k-points, 448-point k-mesh for the density of states): 62 to 69 s each on 16 vCPUs (AMD EPYC).", "Of these, the runs added for the analysis of the shells used 18 vCPU-minutes.", "Of these, the runs added for the analysis of the band edges used 17 vCPU-minutes."]}}